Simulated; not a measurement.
{"formula": "HfZr2Co2", "space_group": "P4/mbm", "property": "orbital make-up of the electronic states", "method": {"name": "r²SCAN, with Löwdin's projections of the states", "program": "our DFT code", "known_error": "In our tests on 61 crystals, our DFT code and VASP agreed within 0.05 eV on a centre and 1 point on a share nine times in ten, but another choice of orbitals often changes a share by 10 to 60% of itself, and typically moves a centre by 0.1 eV, or by 0.3 for an early metal's d and 0.7 for a metal's p."}, "notes": ["Our DFT code projects the states on free atoms' orbitals, made orthogonal by Löwdin's method, and our own script averages over energy, so counts and shares are approximate.", "A shell's centre is the mean energy of the middle 80% of its filled states, over all its element's atoms, and its marks are the means around their 10% and 90% points. Its count includes its share of the bonds, so a formally empty shell has one too.", "Energies are from the Fermi level, and states are counted down to −12 eV, or −17 for Hf 5d and Zr 4d. A shell may have gaps between its marks, so its centre is a mean and needn't be a level. Weight in a distant band can pull a mark far out, and the centre too.", "Densities of states are of both spins, and are converged to about 5%, except beside narrow peaks and in dips. Those at the Fermi level are averaged over about 0.1 eV, so beside a steep edge they take in its tail.", "The rest of the states lies in shells that aren't named, such as most elements' outer s, or in no orbital, as between the atoms. Most metals' empty p shells aren't projected on, so their neighbours' counts and shares take in part of that weight.", "These states are calculated without spin–orbit coupling, which would split Hf 5d.", "The remaining notes are on the crystal's structure and ground state.", "r²SCAN puts the magnetic metals Cr, Fe and Co too low in energy beside many of their compounds, so one that has been made can seem unstable, most of all where that element is among its competing phases.", "r²SCAN can give a metal moments that are too large, or that the real one lacks, and can choose the wrong order."], "structure": {"cell": {"a": 7.295, "c": 3.291}, "sites": [["Hf", "2a", 0, 0, 0], ["Zr", "4h", 0.1635, 0.6635, 0.5], ["Co", "4g", 0.3686, 0.8686, 0]], "relaxed_in": "r²SCAN", "starting_structure": "a calculated one from the Alexandria database"}, "values": {"filled_shells": {"Hf 5d": {"electrons_per_atom": 3.0, "centre_eV": -1.82, "lower_mark_eV": -3.7, "upper_mark_eV": -0.3}, "Zr 4d": {"electrons_per_atom": 3.2, "centre_eV": -2.07, "lower_mark_eV": -3.9, "upper_mark_eV": -0.4}, "Co 3d": {"electrons_per_atom": 7.8, "centre_eV": -2.05, "lower_mark_eV": -3.3, "upper_mark_eV": -0.9}}, "states_at_the_fermi_level_per_eV_per_atom": 1.11, "mean_states_per_eV_per_atom_in_ranges_from_the_fermi_level": {"−1.5 to 0 eV": 1.27, "−0.3 to 0 eV": 0.95, "0 to 0.3 eV": 0.92, "0 to 1.5 eV": 1.08}, "shares_at_the_fermi_level_percent": {"Zr 4d": 34, "Co 3d": 26, "Hf 5d": 23, "the rest": 17}, "states_at_the_fermi_level_per_eV_per_atom_of_its_element": {"Hf 5d": 1.27, "Zr 4d": 0.94, "Co 3d": 0.71}}, "ground_state": {"method": "r²SCAN", "program": "our DFT code", "energy_above_hull_meV_per_atom": 161, "magnetic_order": "antiferromagnetic"}, "notes_on_the_results": {"notes": ["Within 1.5 eV of the Fermi level the density of states, per eV and atom and averaged over about 0.1 eV, is highest (2.20) at −1.05 eV. Within 1.5 eV of the Fermi level it is lowest (0.79) at −0.75 eV."]}, "run_times": {"this_property": ["Our DFT code, r²SCAN single point with density of states (10 atoms, 275 k-points, 1,620-point k-mesh for the density of states, spin-polarised): 1.9 min on 16 vCPUs (Intel Xeon)."]}}